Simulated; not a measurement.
{"material": "amorphous La₈₀Zr₁₃Hf₇ oxide", "nominal_atomic_percent": {"Hf": 2.69, "La": 30.77, "O": 61.54, "Zr": 5.0}, "how_its_cells_were_made": "The learned potential PET-MAD-S 1.6 cooled 6 melts of about 100 atoms (starting temperature 3700 to 4100 K) at 86 to 270 K/ps, with its pressure corrected to DFT's, to 45% of their starting temperature, and then to 300 K in a few ps. VASP, in r²SCAN+rVV10 without spin, then relaxed each glass's atoms and volume at 0 K. Springs kept the hot anions from pairing. So fast a quench leaves more disorder than a real glass has, and the composition may really crystallise or unmix.", "cell": "Number 2 of 6. One cell's values scatter about the glass's.", "atoms_in_the_cell": {"Hf": 2, "La": 32, "O": 62, "Zr": 5}, "structure": {"method": "A learned potential's quench, last relaxed in r²SCAN+rVV10 by our DFT code.", "cubic_cell_side_angstrom": 11.734, "positions_angstrom": {"Hf": [[1.4, 5.82, 2.54], [11.0, 5.02, 11.27]], "La": [[3.95, 2.16, 7.5], [9.39, 1.96, 10.95], [1.64, 6.55, 7.92], [3.48, 7.94, 4.47], [7.2, 10.37, 8.71], [7.63, 1.73, 7.31], [7.73, 7.26, 10.88], [5.8, 1.57, 11.13], [3.11, 7.9, 11.14], [11.68, 2.09, 2.14], [3.1, 10.14, 7.74], [3.11, 0.28, 1.58], [6.94, 8.15, 4.47], [5.43, 11.54, 5.13], [8.16, 4.54, 1.43], [10.15, 3.48, 5.12], [8.26, 4.47, 8.71], [9.17, 7.06, 7.06], [1.07, 11.2, 10.77], [9.6, 7.84, 2.34], [5.06, 4.97, 9.58], [11.07, 0.25, 7.79], [11.09, 8.2, 9.87], [6.41, 4.33, 5.18], [7.91, 1.36, 2.85], [4.99, 6.09, 1.6], [1.99, 3.97, 5.11], [6.02, 9.85, 1.3], [9.43, 10.82, 4.82], [1.33, 0.2, 4.74], [2.36, 3.48, 11.25], [0.17, 8.33, 5.2]], "O": [[0.62, 6.29, 10.2], [0.09, 3.49, 10.02], [11.16, 9.5, 0.35], [9.16, 4.28, 10.7], [10.28, 1.23, 4.14], [7.54, 6.61, 2.67], [4.91, 9.24, 5.91], [7.28, 10.47, 3.75], [8.81, 11.41, 7.17], [9.64, 0.43, 1.13], [11.48, 4.98, 6.92], [10.76, 9.75, 3.27], [2.74, 7.15, 1.82], [11.54, 10.62, 5.99], [1.43, 1.45, 0.25], [2.24, 4.04, 7.77], [0.6, 2.15, 6.35], [0.16, 4.17, 3.64], [4.14, 2.74, 9.77], [0.83, 4.82, 0.88], [5.02, 0.85, 3.02], [2.25, 9.82, 0.69], [5.47, 8.03, 0.02], [0.87, 11.53, 2.38], [4.01, 2.48, 0.96], [1.88, 9.58, 3.89], [5.13, 9.25, 8.73], [3.65, 5.54, 11.31], [9.81, 6.44, 0.44], [3.26, 0.16, 6.03], [4.25, 3.11, 5.12], [1.75, 9.04, 9.56], [5.19, 8.36, 2.91], [5.5, 6.57, 5.64], [4.73, 11.35, 0.08], [5.73, 0.4, 7.61], [3.92, 6.73, 8.5], [1.6, 0.17, 8.65], [1.73, 6.29, 4.67], [11.28, 7.9, 7.5], [2.25, 2.02, 3.4], [8.22, 9.14, 0.9], [8.49, 4.78, 6.31], [5.83, 4.09, 2.82], [5.93, 3.58, 7.46], [10.03, 2.5, 7.89], [6.52, 5.31, 11.5], [7.47, 2.33, 0.85], [3.1, 4.65, 2.89], [0.16, 7.46, 2.68], [2.24, 8.35, 6.56], [6.75, 6.47, 8.67], [9.4, 8.06, 4.9], [8.52, 3.51, 3.53], [10.57, 11.54, 10.1], [10.34, 3.43, 0.9], [7.36, 8.57, 7.02], [7.09, 1.59, 5.1], [8.89, 9.19, 9.95], [7.61, 11.48, 10.92], [7.48, 2.37, 9.59], [9.54, 6.47, 9.31]], "Zr": [[4.24, 2.87, 2.98], [0.76, 9.53, 2.1], [9.31, 10.56, 11.63], [5.5, 7.69, 7.48], [0.25, 3.43, 7.97]]}}, "density": {"method": "The volume that VASP's r²SCAN+rVV10 gave after the learned potential's quench.", "known_error": "It was 4% from the measured density (root mean square) in 45 oxide glasses and dense films.", "g_per_cm3": 6.42}, "thermal_conductivity": {"method": "Calculated by the harmonic theory of Allen and Feldman, in r²SCAN+rVV10 without spin, by our plane-wave PAW DFT code. That relaxed the cell's atoms again at its volume, to 0.003 eV/Å, and found its force constants by perturbation theory, at 500 eV and Γ. They were interpolated to 4×4×4 wavevectors, with the long-ranged forces of the Born charges. A mode's diffusivity sums its couplings to the others by the heat flux, and we gave that sum's delta function a Gaussian's standard deviation of 0.83 meV, which is four spacings of the lower half of the modes. The modes have Bose–Einstein statistics, and the structure is frozen at every temperature. Anharmonicity, the long free paths of sound waves, any electrons' heat and a film's interfaces are left out.", "known_error": "It usually reads low, and it failed its check on films. For about 55 bulk oxide glasses at room temperature, it gave a median 0.8 of the measured value, and 0.65 to 1.1 for eight in ten. About a quarter of those were measured as diffusivities, which we multiplied by our own heat capacities. For 19 oxide and nitride films the median was 0.8 too, but that range was 0.5 to 1.6, and it predicted the changes between one laboratory's films no better than assuming none. In–Zn and In–Ga–Zn oxides read 0.45 to 0.75, and no oxide of Hf or Zr could be checked. Other temperatures are nearly unchecked, and the cold values can be much lower still, as Si₃N₄'s was at 100 K.", "cautions": ["Some of these results are doubtful; see the notes after them."], "at_300_k_w_per_m_k": 0.78, "along_x_y_and_z_at_300_k_w_per_m_k": [0.824, 0.779, 0.736], "by_temperature_w_per_m_k": {"100 K": 0.457, "150 K": 0.597, "200 K": 0.686, "250 K": 0.743, "300 K": 0.78, "400 K": 0.822, "500 K": 0.844, "600 K": 0.857}, "notes_on_the_results": {"cautions": ["In this cell, the Bragg reflections are near or over our limit for a glass, so there may be some crystalline order.", "In this cell, some interpolated modes away from Γ are imaginary, and are left out."]}}, "dielectric_response": {"method": "Perturbation theory in r²SCAN+rVV10 by our DFT code, on a shifted 2×2×2 mesh, with the ions' part from the harmonic modes at Γ. One soft mode can dominate that part in a cell.", "known_error": "These weren't themselves checked against measurements. In 356 oxide cells both constants were a median 2% above those of a method in VASP, whose static constant erred by about 25% against measured oxides. That one was 1.6 to 1.8 times too high for five of nine films with much La or Zr, and only 0.4 to 0.6 of the four highest measured constants, those of Nb₂O₅, SrTa₂O₆, LaLuO₃ and a bismuth borate.", "electronic_dielectric_constant": 4.43, "static_dielectric_constant": 28.7, "mean_born_charges_e": {"Hf": 5.16, "La": 4.11, "O": -2.69, "Zr": 4.96}}, "notes_on_the_results": {"remarks": ["2 of the 6 melts showed Bragg peaks at first, and ended amorphous only when cooled again, faster."]}, "run_times": ["r²SCAN+rVV10 relaxation, perturbation theory with a field and Allen–Feldman sums in our DFT code (101 atoms): 738 s on 16 vCPUs (AMD EPYC)."]}